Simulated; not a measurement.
{"formula": "RuCu3Zn4", "space_group": "P4/mmm", "property": "orbital make-up of the electronic states", "method": {"name": "r²SCAN, with Löwdin's projections of the states", "program": "our DFT code", "known_error": "In our tests on 61 crystals, our DFT code and VASP agreed within 0.05 eV on a centre and 1 point on a share nine times in ten, but another choice of orbitals often changes a share by 10 to 60% of itself, and typically moves a centre by 0.1 eV, or by 0.3 for an early metal's d and 0.7 for a metal's p."}, "notes": ["Our DFT code projects the states on free atoms' orbitals, made orthogonal by Löwdin's method, and our own script averages over energy, so counts and shares are approximate.", "A shell's centre is the mean energy of the middle 80% of its filled states, over all its element's atoms, and its marks are the means around their 10% and 90% points. Its count includes its share of the bonds, so a formally empty shell has one too.", "In our tests against measurement (in arXiv:1505.05245 and arXiv:2007.11150), r²SCAN put the d states of Zn and Cd 1.6 to 3.2 eV too high.", "Energies are from the Fermi level, and states are counted down to −12 eV, or −17 for Zn 3d. A shell may have gaps between its marks, so its centre is a mean and needn't be a level. Weight in a distant band can pull a mark far out, and the centre too.", "Densities of states are of both spins, and are converged to about 5%, except beside narrow peaks and in dips. Those at the Fermi level are averaged over about 0.1 eV, so beside a steep edge they take in its tail."], "caution": "Some of these results are doubtful; see the notes after them.", "structure": {"cell": {"a": 3.941, "c": 6.538}, "sites": [["Ru", "1a", 0, 0, 0], ["Cu", "1b", 0, 0, 0.5], ["Cu", "1c", 0.5, 0.5, 0], ["Cu", "1d", 0.5, 0.5, 0.5], ["Zn", "4i", 0, 0.5, 0.254]], "relaxed_in": "r²SCAN", "starting_structure": "a calculated one from the Alexandria database"}, "values": {"filled_shells": {"Ru 4d": {"electrons_per_atom": 8.0, "centre_eV": -2.18, "lower_mark_eV": -5.3, "upper_mark_eV": -0.6}, "Cu 3d": {"electrons_per_atom": 9.8, "centre_eV": -3.53, "lower_mark_eV": -4.7, "upper_mark_eV": -2.5}, "Zn 3d": {"electrons_per_atom": 10.0, "centre_eV": -7.73, "lower_mark_eV": -8.2, "upper_mark_eV": -7.0}}, "states_at_the_fermi_level_per_eV_per_atom": 0.36, "mean_states_per_eV_per_atom_in_ranges_from_the_fermi_level": {"−1.5 to 0 eV": 0.35, "−0.3 to 0 eV": 0.28, "0 to 0.3 eV": 0.4, "0 to 1.5 eV": 0.33}, "shares_at_the_fermi_level_percent": {"Ru 4d": 38, "Cu 3d": 8, "Zn 3d": 2, "the rest": 52}, "states_at_the_fermi_level_per_eV_per_atom_of_its_element": {"Ru 4d": 1.11, "Cu 3d": 0.08, "Zn 3d": 0.014}}, "ground_state": {"method": "r²SCAN", "program": "our DFT code", "energy_above_hull_meV_per_atom": 34, "magnetic_order": "none"}, "notes_on_the_results": {"notes": ["Within 1.5 eV of the Fermi level the density of states, per eV and atom and averaged over about 0.1 eV, is highest (0.61) at the lower end of that range. Within 1.5 eV of the Fermi level it is lowest (0.24) at the upper end of that range.", "The rest of the states lies in shells that aren't named, such as most elements' outer s, or in no orbital, as between the atoms. At the Fermi level it is so large that the named shells are a poor description. Most metals' empty p shells aren't projected on, so their neighbours' counts and shares take in part of that weight."]}, "run_times": {"this_property": ["Our DFT code, r²SCAN single point with density of states (8 atoms, 486 k-points, 2,890-point k-mesh for the density of states): 11 s on 16 vCPUs (AMD EPYC)."]}}